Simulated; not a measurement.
{"formula": "LuPdCuCd", "space_group": "F-43m", "property": "Bader charges", "method": {"name": "r²SCAN, with Bader's analysis of the density", "program": "our DFT code", "known_error": "In our tests on over 100 crystals, our DFT code's and VASP's mean charges of an element differed by 0.01 e in the median, and by about 0.3 e at most, in perchlorates, where our DFT code's match a calculation with all the electrons."}, "notes": ["A Bader charge is not an oxidation state: in a salt it's usually smaller, and in an alloy it also counts how the atoms share the space.", "Our own script averages the atoms' charges, and gives any maximum of the density on a bond between two like atoms of a non-metal or metalloid to those atoms.", "Electrons between the atoms, as in an electride, count as an atom's unless the density has a maximum there."], "structure": {"cell": {"a": 6.585}, "sites": [["Lu", "4a", 0, 0, 0], ["Pd", "4c", 0.25, 0.25, 0.25], ["Cu", "4d", 0.75, 0.75, 0.75], ["Cd", "4b", 0.5, 0.5, 0.5]], "relaxed_in": "r²SCAN", "starting_structure": "a calculated one from the Open Quantum Materials Database"}, "values": {"mean_charges_e": {"Lu": 1.65, "Pd": -1.07, "Cu": -0.54, "Cd": -0.03}, "mean_basin_volumes_Å3": {"Lu": 14.1, "Pd": 21.5, "Cu": 17.1, "Cd": 18.7}}, "ground_state": {"method": "r²SCAN", "program": "our DFT code", "energy_above_hull_meV_per_atom": 82, "magnetic_order": "none"}, "run_times": {"this_property": ["Our DFT code, r²SCAN single point with Bader charges (4 atoms, 14×14×14 k-mesh): 33 s on 4 vCPUs (Intel Xeon)."]}}